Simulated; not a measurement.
{"formula": "Hf3Zr", "space_group": "P6_3/mmc", "property": "electric field gradients and quadrupole couplings", "method": {"name": "r²SCAN", "program": "dft", "known_error": "In our tests on 74 crystals, 83 quadrupole couplings of various elements lay typically 10% from the measured ones, and within 25% four times in five, though small ones can be far off."}, "notes": ["The gradients are for atoms at rest. Vzz is the tensor's principal value of largest size. A coupling is the size of eQVzz/h, for the isotope's tabulated quadrupole moment Q (Stone, IAEA, INDC(NDS)-0833, 2021).", "Spin–orbit coupling is left out, which can move the gradients at and beside Hf. In our tests it moved some heavy elements' by next to nothing, and Bi's in Bi₂Se₃ by over half."], "caution": "Some of these results are doubtful; see the notes after them.", "values": {"sites": {"Hf": {"Vzz_1e21_V_per_m2": 9.09, "asymmetry": 0.19, "Vzz_axis": "along c", "isotope": "177Hf", "quadrupole_coupling_size_MHz": 740, "highest_NQR_line_MHz": 158}, "Zr": {"Vzz_1e21_V_per_m2": 4.61, "asymmetry": 0.0, "isotope": "91Zr", "quadrupole_coupling_size_MHz": 19.6, "highest_NQR_line_MHz": 5.89}}}, "structure": {"cell": {"a": 6.419, "c": 5.074}, "sites": [["Hf", "6h", 0.834, 0.668, 0.25], ["Zr", "2c", "1/3", "2/3", 0.25]], "relaxed_in": "r²SCAN", "starting_structure": "a calculated one from the Alexandria database"}, "ground_state": {"method": "r²SCAN", "program": "dft", "energy_above_hull_meV_per_atom": 17, "magnetic_order": "none"}, "notes_on_the_results": {"notes": ["At Zr, a coarser mesh of k-points may change the gradient by up to a quarter, or by 0.04 × 10²¹ V/m² where it is small."]}, "run_times": {"this_property": ["r²SCAN single point with electric field gradients (8 atoms, 2,704 k-points): 21 s on 16 vCPUs (Intel Xeon).", "r²SCAN single point with electric field gradients (8 atoms, 1,300 k-points): 49 s on 4 vCPUs (Intel Xeon).", "Together these used 8.9 vCPU-minutes."]}}